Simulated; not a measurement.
{"formula": "Cs2Er2PaS6", "space_group": "C2/m", "property": "effective masses", "method": {"name": "r²SCAN+rVV10 without spin–orbit coupling or phonons, as the bare bands' conductivity masses, averaged over each edge's carriers at 300 K", "program": "Our DFT code and BoltzTraP2 26.3.1", "known_error": "We have no test on magnets or on bands as narrow as its holes', whose masses depend strongly on the functional, and whose real carriers often hop as small polarons."}, "notes": ["A carrier's mass is the harmonic mean over directions.", "The distance to the next band is the least at one k-point, among the states within 0.1 eV of the edge.", "A density-of-states mass is that of one band with both spins which would hold as many carriers.", "Real 4f levels, which are left out, can lie within the gap, and then take the place of a band edge.", "The moments are held in their order, which a real crystal may have lost at 300 K. Another order, even of nearly the same energy, can halve or double a heavy mass.", "Values are capped at 50 mₑ. A heavier mass is only rough, and the interpolation's noise can make it far too light.", "In reality an actinide's 5f bands are much changed by spin–orbit coupling and by correlation, which are left out, so the figures for any edge that is made of them are only a rough guide.", "Coordinates of k are in the reciprocal axes of the conventional cell.", "The remaining notes are on the crystal's structure and ground state.", "Few compounds of Pa have been made, so a missing competing phase is likelier than usual.", "Er is calculated as trivalent, with its 4f electrons held in the core, so their moment and levels are left out. Its PAW file is pslibrary's, regenerated with an added f projector that was set by agreement with VASP.", "A partly filled 5f shell has several states in r²SCAN, and a calculation can end in one that is up to 0.1 eV per atom above the lowest, with another gap and another ranking of the magnetic orders.", "r²SCAN puts the filled 5f levels of protactinium too high and the empty ones too low, so the real gap may be much wider than r²SCAN's.", "The ground state's values with spin–orbit coupling are our DFT code's without it, plus the changes that VASP finds in r²SCAN, since our DFT code can't add it with our PAW files that hold 4f electrons in the core.", "r²SCAN+rVV10 can choose the wrong magnetic order, or give one to a crystal that really has none."], "caution": "Some of these results are doubtful; see the notes after them.", "structure": {"cell": {"a": 6.917, "b": 12.003, "c": 8.497, "beta": 105.92}, "sites": [["Cs", "4g", 0, 0.1675, 0], ["Er", "4h", 0, 0.3336, 0.5], ["Pa", "2c", 0, 0, 0.5], ["S", "4i", 0.2748, 0, 0.3213], ["S", "8j", 0.227, 0.1677, 0.6784]], "relaxed_in": "r²SCAN+rVV10", "starting_structure": "a calculated one from the Alexandria database"}, "values": {"electron_mass_mₑ": 1.2, "electron_masses_by_direction_mₑ": {"at 3° from the normal to the bc plane": 1.1, "across that direction": 1.2}, "electron_density_of_states_mass_mₑ": 1.4, "effective_density_of_conduction_states_at_300_K_per_cm3": 4.4e+19, "conduction_bottom_at": "zone-boundary point k = (0.5, 0.5, −0.5)", "distance_to_the_next_conduction_band_of_its_spin_eV": 0.09, "distance_to_the_conduction_bottom_of_the_other_spin_eV": 0.1, "hole_mass_mₑ": "over 50", "hole_masses_by_direction_mₑ": {"along a": 38, "along b": "over 50", "normal to the ab plane": "over 50"}, "hole_density_of_states_mass_mₑ": 12, "effective_density_of_valence_states_at_300_K_per_cm3": 1e+21, "valence_top_at": "Γ", "distance_to_the_next_valence_band_of_its_spin_eV": 2.31, "distance_to_the_valence_top_of_the_other_spin_eV": 2.3}, "ground_state": {"method": "r²SCAN+rVV10", "program": "our DFT code", "energy_above_hull_meV_per_atom": 0, "magnetic_order_without_4f_moments": "ferromagnetic", "kind_of_order_is_decided_in_this_method": false}, "notes_on_the_results": {"notes": ["Holes, whose edge lies at Γ: 37.8 mₑ along a, 65 along b and 790 normal to the ab plane, with a harmonic mean of 70. Their density-of-states mass, that of one band with both spins which would hold as many carriers as all their valleys do, is 11.7 mₑ. At the edge's own wavevector, the next band of its spin lies 2.38 eV lower. Among the states within 0.1 eV of the edge, that vertical distance falls to about 2.31 eV. The other spin's edge lies about 2.30 eV lower.", "HSE06 puts the valence top at zone-boundary point k = (0.5, 0.5, −0.5), so the holes' masses may differ from these.", "The gap of these bands, 0.65 eV, is well under HSE06's, 1.96, so their edges may be other states than the real ones, or have other shapes.", "The remaining notes are on the crystal's structure and ground state.", "The ground state's moments on protactinium are the spins alone, without the orbital moments that spin–orbit coupling brings. The real moments on protactinium, and their order, may be quite different, or they may vanish.", "The magnetic order is undecided, since the lowest states are too close to rank with confidence."]}, "run_times": {"this_property": ["Our DFT code, r²SCAN+rVV10 single point with band energies, 5 runs (11 atoms, 144 k-points, spin-polarised): from 16 s (bands at 259 k-points) to 54 s (bands at 320 k-points) on 16 vCPUs, summing to 3.0 min.", "BoltzTraP2, band interpolation and Boltzmann transport (11 atoms, 8 bands, 562 irreducible k-points): 10 s on 4 vCPUs (AMD EPYC).", "Together these used 48 vCPU-minutes."]}}